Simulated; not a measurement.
{"formula": "Sr2Si", "space_group": "Pnma", "property": "point defect", "of": {"defect": "La on Sr's site", "site": ["Sr", "4c", 0.1506, 0.25, 0.5785]}, "method": {"name": "HSE06 supercell at one k-point, with the atoms held where r²SCAN left them after a search in PBEsol, and corrected for its size", "program": "VASP 6.6.1, with our DFT code for the band gap and the permittivities, and pydefect 0.10.1 for the correction", "known_error": "Twenty donors' levels were 0.13 eV from measured ones on average, but the eight deeper than 0.1 eV were 0.3 off and the worst 1.2."}, "notes": ["Charges from +1 to −1 were calculated, in a supercell of 48 atoms whose images lie 12.6 Å apart. There, at one mean-value k-point, away from Γ, VASP relaxed eleven defect structures with PBEsol, and then, with r²SCAN, the best at each charge that the defect held. A relaxation stops, often at its first step in the second functional, once it is predicted to gain under 4 meV more in the first or 8 meV in the second, and that gain is counted. One that runs out of steps may have up to 50 meV left. The size correction (after Kumagai and Oba) uses a static permittivity of 22 to 26 by axis. Of two sites it is on the one that is lowest at a charge of +1, by 0.36 eV in PBEsol. Its other charges were started only there, and on another site its levels may differ.", "Only the nearest neighbours are listed, so longer bonds may be left out.", "A shallow level's depth isn't the hybrid's own, since the model takes its mass and permittivity from the study in r²SCAN."], "caution": "Some of these results are doubtful; see the notes after them.", "values": {"host_band_gap_eV": 0.82, "stable_charges": [1, 0], "further_charges_may_be_stable": true, "transition_levels": [{"charges": "+1/0", "above_valence_band_eV": 0.82, "below_conduction_band_eV": 0.0, "kind": "shallow donor"}]}, "structure": {"cell": {"a": 8.132, "b": 5.142, "c": 9.58}, "sites": [["Sr", "4c", 0.0187, 0.25, 0.1739], ["Sr", "4c", 0.1506, 0.25, 0.5785], ["Si", "4c", 0.2532, 0.25, 0.8985]], "relaxed_in": "r²SCAN", "starting_structure": "a measured one from the Crystallography Open Database"}, "ground_state": {"method": "r²SCAN", "program": "our DFT code", "energy_above_hull_meV_per_atom": 0, "magnetic_order": "none"}, "notes_on_the_results": {"notes": ["VASP then ran HSE06 on two of the defect's structures and on the perfect cell, with the atoms held. Those are the states that were stable in r²SCAN or might become so, with any other spin that lay lowest in PBEsol but that neither of the two could hold, and the hybrid hasn't tested any other charge. The valence-band top is the perfect cell's highest level, moved by r²SCAN's step from its k-point to the true top, and the gap of 0.8 eV is HSE06's by our DFT code.", "As the Fermi level rises through the gap, the defect's charge goes from +1 to 0. (+1/0) is shallow: no deeper state of its electron was found, and a hydrogen-like model with a calculated band mass of 0.28 free-electron masses binds it by under 0.01 eV. No negative state was found to be stable in the gap.", "Counting from the valence-band top, the study from r²SCAN's energies, in the same gap, has (+1/0) shallow, under 0.01 eV from the conduction-band bottom by a hydrogen-like model.", "At a charge of +1, it has 4 Si at 3.08 Å and 7 Sr at 3.76 to 3.90 Å, where Sr had 4 Si at 3.18 to 3.24 Å and 7 Sr at 3.76 to 3.86 Å.", "Where La has a partly filled d or f shell, its levels are less sure, since its structures and spins come from semilocal functionals, and a hybrid too can misplace such a shell. At a charge of −1 the extra electrons spread widely from each of the search's usual starting structures that settled in PBEsol, whose conduction band lies too low. So four distorted starting structures were relaxed again at a k-point where that band lies 0.17 eV higher. None gave a settled structure with those electrons localised in the gap. A DX centre isn't ruled out.", "The remaining notes are on the crystal's structure and ground state.", "At its size, the gap in r²SCAN is typically 20 to 40% too narrow, by our tests, and can be under half the real one."]}, "run_times": {"this_property": ["Our DFT code, r²SCAN single point (12 atoms, 24 k-points): 4 s on 4 vCPUs (Intel Xeon 6975P-C).", "Our DFT code, HSE06 single point with band energies (12 atoms, 54 k-points, bands at 3 k-points): 86 s on 32 vCPUs (AMD EPYC).", "Our DFT code, r²SCAN single point with band energies (12 atoms, 54 k-points, bands at 4 k-points): 6 s on 4 vCPUs (AMD EPYC 9R45).", "Our DFT code, r²SCAN DFPT Γ-point phonons, permittivity and Born charges with their ground state (12 atoms, 108 k-points, further k-points of its own for the field's response): 5.6 min on 4 vCPUs (Intel Xeon 6975P-C).", "pydefect, finite-size charge corrections, 11 runs: 2 to 3 s each on 4 vCPUs (AMD EPYC), summing to 29 s.", "Its runs, timed or not, include those on the perfect crystal, and the semilocal search for the defect's structures."]}}